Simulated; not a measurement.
{"formula": "Be2Ge2AsP3", "space_group": "C2", "property": "point defect", "of": {"defect": "P vacancy", "site": ["P", "2b", 0, 0.7838, 0.5]}, "method": {"name": "HSE06 supercell at one k-point, with the atoms held where r²SCAN left them after a search in PBEsol, and corrected for its size", "program": "VASP 6.6.1, with our DFT code for the band gap and the permittivities, and pydefect 0.10.1 for the correction", "known_error": "Seven anion vacancies' levels were 0.5 eV from measured ones on average."}, "values": {"host_band_gap_eV": 1.48, "stable_charges": [1, 0, -1], "transition_levels": [{"charges": "+1/0", "above_valence_band_eV": 0.64, "below_conduction_band_eV": 0.84}, {"charges": "0/-1", "above_valence_band_eV": 0.99, "below_conduction_band_eV": 0.49}]}, "structure": {"cell": {"a": 11.739, "b": 5.235, "c": 5.241, "beta": 116.47}, "sites": [["Be", "4c", 0.1283, 0, 0.87], ["Ge", "4c", 0.1265, 0.513, 0.3815], ["As", "2a", 0, 0.2265, 0], ["P", "2b", 0, 0.7838, 0.5], ["P", "4c", 0.2499, 0.2571, 0.7739]], "relaxed_in": "r²SCAN", "starting_structure": "a calculated one from the Open Quantum Materials Database"}, "ground_state": {"method": "r²SCAN", "program": "our DFT code", "energy_above_hull_meV_per_atom": 4, "magnetic_order": "none"}, "notes_on_the_results": {"notes": ["Charges from +3 to −1 were calculated, in a supercell of 48 atoms whose images lie 9.8 Å apart. There, at one mean-value k-point, away from Γ, VASP relaxed 13 defect structures with PBEsol, and then, with r²SCAN, the best at each charge that the defect held. A relaxation stops, often at its first step in the second functional, once it is predicted to gain under 4 meV more in the first or 8 meV in the second, and that gain is counted. One that runs out of steps may have up to 50 meV left. The size correction (after Kumagai and Oba) uses a static permittivity of 11.0 to 11.3 by axis. Of two sites it is on the one that is lowest at a charge of +3, by 0.03 eV in PBEsol. Its other charges were started only there, and on another site its levels may differ.", "VASP then ran HSE06 on three of the defect's structures and on the perfect cell, with the atoms held. Those are the states that were stable in r²SCAN or might become so, and the hybrid hasn't tested any other charge. The valence-band top is the perfect cell's highest level, moved by r²SCAN's step from its k-point to the true top, and the gap of 1.5 eV is HSE06's by our DFT code.", "As the Fermi level rises through the gap, the defect's charge goes from +1 to 0, then −1. (+1/0) lies 0.64 eV above the valence-band top and 0.84 eV below the conduction-band bottom. (0/−1) lies 0.99 eV above the valence-band top and 0.49 eV below the conduction-band bottom.", "Counting from the valence-band top, the study from r²SCAN's energies, in the same gap, has (+1/0) at 0.65 eV; (0/−1) at 1.03 eV.", "At a charge of +1, its 2 nearest Be (at first 2.17 Å away) move about 0.3 Å outwards, and its 2 nearest Ge (at first 2.33 Å away) move about 0.25 Å inwards. At a charge of 0, with one unpaired electron and 61% of the atoms' spin on two Ge and two P, its 2 nearest Be (at first 2.17 Å away) move about 0.25 Å outwards, and its 2 nearest Ge (at first 2.33 Å away) move about 0.3 Å inwards. At a charge of −1, its 2 nearest Be (at first 2.17 Å away) move about 0.15 Å outwards, and its 2 nearest Ge (at first 2.33 Å away) move about 0.35 Å inwards.", "The remaining notes are on the crystal's structure and ground state.", "At its size, the gap in r²SCAN is typically 20 to 40% too narrow, by our tests, and can be under half the real one."]}, "run_times": {"this_property": ["Our DFT code, r²SCAN single point, 2 runs (8 atoms): 6 s (72 k-points) and 11 s (245 k-points) on 4 vCPUs (AMD EPYC).", "Our DFT code, HSE06 single point with band energies (8 atoms, 5×5×5 k-mesh, bands at 3 k-points): 60 s on 16 vCPUs (AMD EPYC).", "Our DFT code, r²SCAN single point with band energies (8 atoms, 128 k-points, bands at 4 k-points): 6 s on 4 vCPUs (AMD EPYC 9R45).", "Our DFT code, r²SCAN DFPT Γ-point phonons, permittivity and Born charges with their ground state (8 atoms, 147 k-points, 9×9×9 k-mesh for the density and further k-points of its own for the field's response): 51 s on 16 vCPUs (AMD EPYC).", "pydefect, finite-size charge corrections, 14 runs: 2 to 4 s each on 4 vCPUs, summing to 32 s.", "Its runs, timed or not, include those on the perfect crystal, and the semilocal search for the defect's structures."]}}